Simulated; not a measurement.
{"formula": "Pb3SeS2", "space_group": "C2/c", "property": "effective masses", "method": {"name": "r²SCAN+rVV10 without spin–orbit coupling or phonons, as the bare bands' conductivity masses, averaged over each edge's carriers at 300 K", "program": "The DFT code and BoltzTraP2 26.3.1", "known_error": "In our tests on two lead chalcogenides, of whose gaps spin–orbit coupling takes much, masses without it were about four times the measured ones or more."}, "notes": ["A carrier's mass is the harmonic mean over directions.", "The distance to the next band is the least at one k-point, among the states within 0.1 eV of the edge.", "Coordinates of k are in the reciprocal axes of the conventional cell.", "The remaining notes are on the crystal's structure and ground state.", "The ground state's two gaps alone don't show whether spin–orbit coupling has inverted the bands.", "Without spin–orbit coupling, the gap in r²SCAN+rVV10 of a compound of Pb, Bi or Po can be far wider than the real one, as it is in PbTe and Bi₂Te₃.", "With spin–orbit coupling a gap in r²SCAN+rVV10 is usually too narrow, unless the bands are inverted, so it needn't be nearer the real one than the gap without."], "caution": "Some of these results are doubtful; see the notes after them.", "structure": {"cell": {"a": 7.354, "b": 12.762, "c": 7.359, "beta": 109.51}, "sites": [["Pb", "4c", 0.25, 0.25, 0], ["Pb", "8f", 0.2411, 0.0866, 0.5015], ["Se", "4e", 0, 0.5805, 0.25], ["S", "4e", 0, 0.2538, 0.25], ["S", "4e", 0, 0.9154, 0.25]], "relaxed_in": "r²SCAN+rVV10", "starting_structure": "a calculated one from the Alexandria database"}, "values": {"electron_mass_mₑ": 0.18, "electron_masses_by_direction_mₑ": {"normal to the bc plane": 0.18, "along b": 0.18, "along c": 0.19}, "electron_density_of_states_mass_mₑ": 0.37, "effective_density_of_conduction_states_at_300_K_per_cm3": 5.8e+18, "conduction_bottom_at": "Γ", "distance_to_the_next_conduction_band_eV": 1.0, "hole_mass_mₑ": 0.16, "hole_density_of_states_mass_mₑ": 0.34, "effective_density_of_valence_states_at_300_K_per_cm3": 5e+18, "valence_top_at": "zone-boundary point k = (0, 1, 0)", "distance_to_the_next_valence_band_eV": 0.47}, "ground_state": {"method": "r²SCAN+rVV10", "program": "dft", "energy_above_hull_meV_per_atom": 6, "magnetic_order": "none"}, "notes_on_the_results": {"notes": ["Spin–orbit coupling, which is left out, takes much of HSE06's gap, so the real masses may be far from these, and even several times lighter.", "The valence band comes within 0.02 eV of its top at Γ too.", "Spin–orbit coupling may invert these bands, which would make these masses false."]}, "run_times": {"this_property": ["r²SCAN+rVV10 single point with band energies, 6 runs (12 atoms, 80 k-points): from 10 s (bands at 124 k-points) to 26 s (bands at 267 k-points) on 16 vCPUs (AMD EPYC), summing to 1.7 min.", "BoltzTraP2, band interpolation and Boltzmann transport (12 atoms, 2 bands, 703 irreducible k-points): 25 s on 4 vCPUs (AMD EPYC).", "Together these used 29 vCPU-minutes."]}}